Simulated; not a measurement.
{"material": "amorphous SiO₂/largely crystalline HfO₂ with an oxide layer of 50% Al and 50% Ge", "family": "dipole layers between amorphous silica and largely crystalline hafnia", "design": {"dopant": "Ge", "codopant": "Al", "share": 50}, "added_cations_1e14_per_cm2": {"Al": 3.63, "Ge": 3.63}, "method": "Learned potentials made this structure. NEP89 quenched the two films, and PET-MAD relaxed them, and then, with every mass set to 25 u, melted the middle of the stack at 5000 K, held it at 3200 K for 4.5 ps, cooled it to 1400 K in 9 ps and then to 100 K, and relaxed it. r²SCAN at 500 eV (PAW, Γ point, dipole correction) then relaxed it for up to 12 steps, towards 0.12 eV/Å. Atoms tagged 0 stayed where the potentials put them, and those tagged 2 moved as one body. The undoped stacks' and crystalline oxides' values were calculated beforehand in the DFT code, with the same PAW files. A threshold shift is the vacuum step of a blank, which is the same stack with a layer of HfO₂, less this stack's.", "check_against_measurements": "This method missed its check: for six elements, differences between mean shifts were 0.32 V off, where 0.25 was allowed and predicting no change gives 0.44. That supports a large change's direction, and not its size. The other quantities are unchecked. Measured with Al alone, in other stacks: +40 mV for each 10¹⁴/cm² (Suarez-Segovia et al., IEEE Electron Device Letters), and +0.12 V for 0.56 nm of its oxide (Zheng et al., IEEE Transactions on Electron Devices, 2022). No measured shift was compared for Ge.", "limits": "There is no silicon channel, gate metal or fixed charge, and the layer was put at the interface by hand. The potentials have no explicit long-range electrostatics. PET-MAD's energies favour large dipoles more than r²SCAN's do, so it probably exaggerates differences between layers. The slab's free faces can set its gap. The melt's height is fixed by an assumed volume for each oxide, which the added thickness mostly repeats.", "note": "This is one small glass. Its step scatters from glass to glass by 0.6 to 1.2 V, depending on the layer, so only the mean of many is a prediction. A state's shares are as the DFT code divides it among the atoms, and another division would give other shares.", "zero_of_the_shifts": "The blank only adds HfO₂ to HfO₂, which should shift nothing, yet its vacuum step lies 0.26 ± 0.05 V from that of the stack with no layer, for an unknown cause. So the zero of these shifts is unsure by about that much, and those from the blank were mostly more negative than the measured ones.", "threshold_shift_of_all_cells_V": {"mean": 0.237, "standard_error": 0.084, "cells": 124, "mean_from_the_stack_with_no_layer": 0.502}, "r2SCAN": {"vacuum_step_hafnia_less_silica_eV": -1.999, "slab_gap_eV": 4.168, "highest_filled_state_shares": {"O": 0.94, "Si": 0.0, "Hf": 0.06, "Al": 0.0, "Ge": 0.0}, "lowest_empty_state_shares": {"O": 0.39, "Si": 0.0, "Hf": 0.6, "Al": 0.0, "Ge": 0.01}, "threshold_shift_V": 0.075, "largest_force_left_eV_per_angstrom": 0.059, "dopants": {"Al": {"effective_coordination_number": 4.4, "oxygen_bond_angstrom": 1.799, "share_of_its_oxygens_on_Si": 0.25, "share_of_its_oxygens_on_Hf": 0.56}, "Ge": {"effective_coordination_number": 4.2, "oxygen_bond_angstrom": 1.779, "share_of_its_oxygens_on_Si": 0.12, "share_of_its_oxygens_on_Hf": 0.71}}, "Si_O_Si_bridges": 44, "oxygens_on_one_Si": 8, "O_O_bonds": 0}, "structure_from_the_learned_potentials": {"cell_angstrom": [10.5, 10.5, 29.0], "elements": "O O O O O Si O Si O O O O Si O Si O Si O Si O O O O Si O Si Si Si O Si O O O Si O Si Si O Si Si O O Si O O Si O Si O O O O O O O Si Si O O O O Si O O O O O O Si O O Si O O O O Hf O Hf Hf Hf Hf O O O O O O O Hf O O O O O O Hf O Hf Hf O O O O O O Hf O O O O Hf O Hf O O O Hf O Hf O O O O Hf O O O O O Hf Hf Hf O O Hf Hf O O Hf O Hf Hf Hf Al O O O Ge Al Ge O O Ge O Al O O O Al Ge O O O O O", "tags": "1110100010101001100111111110100100011111110100100011001110100000010000101121112222212122212111212212111121221121212122222211221222121111121121121111111111111111111111", "positions_angstrom": [[4.059, 1.874, 10.392], [2.561, 7.767, 10.086], [8.096, 5.841, 12.268], [7.817, 4.798, 8.136], [10.434, 4.334, 12.309], [1.522, 1.25, 6.386], [5.402, 3.393, 7.879], [4.64, 0.647, 6.517], [6.116, 10.307, 13.065], [2.52, 8.545, 5.566], [4.076, 4.695, 9.904], [1.077, 5.396, 6.866], [4.462, 0.51, 9.611], [9.558, 6.74, 8.098], [8.636, 4.002, 6.98], [9.654, 0.877, 9.51], [2.984, 7.708, 11.67], [3.071, 0.876, 6.272], [10.462, 2.067, 8.739], [5.632, 5.957, 11.637], [1.9, 8.464, 12.599], [7.425, 6.639, 9.803], [4.272, 8.566, 12.113], [9.671, 5.703, 11.865], [10.079, 1.721, 11.969], [0.301, 8.622, 12.761], [6.705, 9.837, 11.583], [1.106, 8.886, 6.283], [7.908, 4.975, 17.544], [4.436, 5.568, 5.884], [0.708, 10.421, 5.823], [0.519, 3.035, 9.927], [4.964, 9.688, 5.883], [10.241, 6.297, 6.678], [1.336, 2.779, 5.78], [7.324, 6.316, 16.799], [4.29, 5.092, 11.46], [7.973, 0.259, 11.346], [3.556, 2.289, 11.904], [9.538, 0.464, 11.096], [3.115, 6.102, 11.951], [9.668, 5.471, 10.246], [2.011, 4.146, 6.412], [10.274, 9.589, 11.538], [1.316, 8.785, 7.91], [4.153, 4.334, 8.364], [2.006, 2.736, 12.025], [5.995, 3.208, 6.355], [0.04, 7.7, 5.9], [4.352, 5.691, 7.505], [10.292, 7.08, 12.464], [6.031, 6.012, 15.929], [7.597, 3.036, 6.249], [9.241, 5.176, 6.011], [3.068, 10.189, 9.494], [0.497, 2.998, 11.551], [7.027, 6.692, 11.375], [9.753, 3.099, 7.721], [7.058, 8.274, 11.726], [5.626, 4.54, 5.49], [3.855, 8.33, 7.804], [4.02, 8.399, 6.175], [4.667, 7.1, 5.438], [5.421, 1.825, 5.751], [1.115, 1.322, 7.931], [5.61, 10.228, 10.46], [2.792, 3.655, 7.766], [5.012, 0.698, 8.101], [2.661, 8.774, 8.827], [3.067, 4.83, 5.37], [4.353, 3.68, 12.263], [8.626, 5.834, 9.066], [2.262, 0.094, 19.994], [5.357, 0.398, 19.956], [2.198, 1.913, 23.628], [4.057, 0.325, 17.759], [3.926, 4.318, 19.424], [0.029, 9.785, 17.102], [7.448, 8.31, 23.201], [2.196, 5.724, 22.106], [0.448, 8.311, 23.204], [0.448, 3.06, 23.203], [7.448, 6.837, 21.813], [9.235, 0.282, 20.022], [0.447, 9.562, 21.619], [4.754, 9.618, 14.898], [0.448, 1.589, 21.814], [5.699, 7.165, 23.627], [0.448, 4.312, 21.621], [8.56, 9.155, 17.165], [9.196, 9.604, 23.575], [0.146, 4.76, 18.377], [4.383, 3.716, 15.384], [5.719, 1.187, 16.104], [9.197, 1.913, 23.627], [9.511, 3.195, 16.419], [3.948, 8.31, 23.205], [7.447, 1.588, 21.813], [3.939, 9.465, 19.489], [5.697, 5.724, 22.105], [2.023, 2.988, 16.964], [0.165, 1.347, 15.227], [4.123, 8.443, 17.551], [2.625, 0.658, 15.68], [2.197, 7.164, 23.63], [9.004, 5.93, 20.028], [5.697, 0.475, 22.103], [9.198, 7.163, 23.629], [5.43, 8.106, 20.002], [1.85, 8.21, 19.046], [3.946, 4.31, 21.622], [0.493, 10.015, 19.217], [7.447, 9.561, 21.618], [9.919, 5.288, 16.531], [3.946, 9.56, 21.62], [7.286, 2.432, 18.884], [2.195, 9.605, 23.578], [2.197, 0.475, 22.104], [0.448, 6.838, 21.814], [9.198, 0.475, 22.102], [5.697, 1.914, 23.628], [5.697, 4.356, 23.58], [7.188, 9.784, 18.578], [8.647, 6.768, 15.944], [7.447, 3.06, 23.204], [3.948, 1.588, 21.815], [9.245, 3.096, 20.003], [3.947, 6.836, 21.817], [7.445, 4.311, 21.62], [2.194, 4.355, 23.58], [6.114, 1.03, 18.192], [9.198, 5.724, 22.105], [7.304, 8.231, 19.86], [0.596, 6.807, 17.242], [0.293, 1.593, 18.633], [2.575, 7.191, 17.089], [7.688, 4.337, 19.514], [9.197, 4.353, 23.577], [2.63, 2.911, 19.814], [0.756, 3.327, 19.635], [5.698, 9.606, 23.577], [0.393, 6.68, 19.317], [3.807, 2.208, 16.519], [3.948, 3.059, 23.205], [0.957, 10.142, 15.53], [5.811, 5.101, 19.916], [2.104, 5.576, 19.96], [2.182, 8.814, 15.925], [4.425, 5.318, 15.985], [4.333, 9.928, 13.174], [6.572, 0.184, 14.832], [9.583, 8.346, 19.116], [7.442, 9.364, 15.586], [0.74, 2.934, 15.823], [7.28, 7.464, 17.926], [8.924, 1.649, 15.757], [0.698, 4.566, 15.176], [3.759, 5.485, 17.699], [8.413, 0.857, 17.261], [8.979, 1.656, 18.915], [3.682, 9.748, 16.297], [4.77, 2.864, 18.166], [3.75, 1.025, 12.872], [7.829, 1.357, 14.483], [0.085, 9.305, 14.204], [3.301, 6.464, 15.371]]}, "structure_after_r2SCAN": {"cell_angstrom": [10.5, 10.5, 29.0], "elements": "O O O O O Si O Si O O O O Si O Si O Si O Si O O O O Si O Si Si Si O Si O O O Si O Si Si O Si Si O O Si O O Si O Si O O O O O O O Si Si O O O O Si O O O O O O Si O O Si O O O O Hf O Hf Hf Hf Hf O O O O O O O Hf O O O O O O Hf O Hf Hf O O O O O O Hf O O O O Hf O Hf O O O Hf O Hf O O O O Hf O O O O O Hf Hf Hf O O Hf Hf O O Hf O Hf Hf Hf Al O O O Ge Al Ge O O Ge O Al O O O Al Ge O O O O O", "tags": "1110100010101001100111111110100100011111110100100011001110100000010000101121112222212122212111212212111121221121212122222211221222121111121121121111111111111111111111", "positions_angstrom": [[4.12, 1.802, 10.441], [2.475, 7.692, 10.017], [8.135, 5.775, 12.261], [7.817, 4.798, 8.136], [10.404, 4.227, 12.29], [1.522, 1.25, 6.386], [5.402, 3.393, 7.879], [4.64, 0.647, 6.517], [5.921, 10.192, 12.975], [2.52, 8.545, 5.566], [4.099, 4.638, 9.914], [1.077, 5.396, 6.866], [4.495, 0.463, 9.609], [9.558, 6.74, 8.098], [8.636, 4.002, 6.98], [9.588, 0.898, 9.488], [2.943, 7.61, 11.574], [3.071, 0.876, 6.272], [10.462, 2.067, 8.739], [5.659, 5.865, 11.66], [1.908, 8.433, 12.542], [7.455, 6.64, 9.838], [4.245, 8.479, 11.905], [9.68, 5.581, 11.784], [10.114, 1.607, 11.958], [0.277, 8.509, 12.574], [6.677, 9.749, 11.566], [1.106, 8.886, 6.283], [7.528, 4.56, 17.352], [4.436, 5.568, 5.884], [0.708, 10.421, 5.823], [0.548, 2.985, 9.936], [4.964, 9.688, 5.883], [10.241, 6.297, 6.678], [1.336, 2.779, 5.78], [6.942, 5.904, 16.612], [4.306, 5.017, 11.471], [7.977, 0.157, 11.419], [3.556, 2.222, 11.927], [9.52, 0.396, 11.048], [3.108, 6.026, 11.914], [9.642, 5.308, 10.186], [2.011, 4.146, 6.412], [10.3, 9.504, 11.359], [1.316, 8.785, 7.91], [4.153, 4.334, 8.364], [2.018, 2.699, 12.022], [5.995, 3.208, 6.355], [0.04, 7.7, 5.9], [4.352, 5.691, 7.505], [10.381, 6.966, 12.22], [5.655, 5.594, 15.735], [7.597, 3.036, 6.249], [9.241, 5.176, 6.011], [3.085, 10.158, 9.533], [0.508, 2.906, 11.55], [7.039, 6.631, 11.406], [9.753, 3.099, 7.721], [7.051, 8.201, 11.792], [5.626, 4.54, 5.49], [3.855, 8.33, 7.804], [4.02, 8.399, 6.175], [4.667, 7.1, 5.438], [5.421, 1.825, 5.751], [1.115, 1.322, 7.931], [5.674, 10.142, 10.368], [2.792, 3.655, 7.766], [5.012, 0.698, 8.101], [2.661, 8.774, 8.827], [3.067, 4.83, 5.37], [4.362, 3.612, 12.285], [8.626, 5.834, 9.066], [1.907, -0.354, 19.818], [4.992, -0.056, 19.796], [1.826, 1.454, 23.451], [3.749, -0.126, 17.585], [3.559, 3.882, 19.244], [-0.302, 9.364, 16.94], [7.076, 7.851, 23.024], [1.825, 5.265, 21.929], [0.076, 7.852, 23.027], [0.076, 2.601, 23.026], [7.076, 6.378, 21.636], [8.863, -0.145, 19.856], [0.075, 9.103, 21.442], [4.47, 9.268, 14.726], [0.077, 1.13, 21.636], [5.327, 6.706, 23.45], [0.076, 3.853, 21.444], [8.231, 8.713, 16.995], [8.824, 9.145, 23.397], [-0.219, 4.377, 18.231], [3.999, 3.302, 15.212], [5.422, 0.827, 15.981], [8.825, 1.454, 23.45], [9.217, 2.794, 16.42], [3.577, 7.851, 23.027], [7.075, 1.129, 21.636], [3.576, 9.006, 19.305], [5.325, 5.265, 21.928], [1.725, 2.575, 16.906], [-0.128, 0.985, 15.171], [3.786, 7.992, 17.369], [2.319, 0.256, 15.524], [1.826, 6.705, 23.452], [8.616, 5.512, 19.855], [5.325, 0.016, 21.926], [8.826, 6.704, 23.452], [5.066, 7.658, 19.838], [1.502, 7.777, 18.87], [3.574, 3.851, 21.445], [0.132, 9.597, 19.055], [7.075, 9.102, 21.44], [9.543, 4.895, 16.387], [3.574, 9.101, 21.443], [6.921, 2.005, 18.748], [1.823, 9.146, 23.4], [1.825, 0.016, 21.927], [0.076, 6.379, 21.637], [8.826, 0.016, 21.925], [5.326, 1.455, 23.451], [5.325, 3.897, 23.402], [6.829, 9.334, 18.402], [8.274, 6.39, 15.787], [7.076, 2.601, 23.027], [3.576, 1.129, 21.637], [8.891, 2.692, 19.82], [3.575, 6.378, 21.64], [7.074, 3.852, 21.443], [1.823, 3.896, 23.403], [5.779, 0.584, 18.063], [8.826, 5.266, 21.927], [6.936, 7.779, 19.679], [0.224, 6.408, 17.073], [-0.056, 1.158, 18.49], [2.204, 6.784, 16.902], [7.311, 3.912, 19.334], [8.825, 3.894, 23.4], [2.265, 2.487, 19.68], [0.403, 2.903, 19.46], [5.326, 9.147, 23.4], [0.032, 6.264, 19.159], [3.49, 1.789, 16.358], [3.576, 2.601, 23.028], [0.67, 9.791, 15.408], [5.439, 4.67, 19.742], [1.738, 5.142, 19.787], [1.854, 8.418, 15.768], [4.044, 4.911, 15.792], [4.13, 9.77, 13.044], [6.349, -0.072, 14.719], [9.219, 7.92, 18.947], [7.184, 9.048, 15.394], [0.433, 2.551, 15.781], [6.893, 7.039, 17.746], [8.654, 1.278, 15.711], [0.361, 4.151, 15.08], [3.385, 5.057, 17.506], [8.092, 0.43, 17.154], [8.627, 1.241, 18.772], [3.383, 9.313, 16.108], [4.409, 2.433, 18.024], [3.645, 0.93, 12.883], [7.57, 1.135, 14.425], [-0.132, 9.07, 14.012], [2.916, 6.051, 15.178]]}, "run_times": ["melt and quench of 2 cells with the learned potential PET-MAD, 64 runs (166 atoms): 2,075 to 5,449 s each on 4 vCPUs (AMD EPYC, Intel Xeon).", "r²SCAN relaxation, 128 runs (166 atoms): 101 to 726 s each on 16 vCPUs (AMD EPYC, Intel Xeon).", "HSE06 single point, 4 runs (166 atoms): 355 to 490 s each on 16 vCPUs (AMD EPYC)."]}